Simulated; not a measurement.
{"formula": "Pb2VO2(SeO3)2Cl", "space_group": "P2_1", "property": "relaxed structure and ground state", "method": {"name": "r²SCAN+rVV10", "program": "dft", "spin_orbit_shift_from": {"band gap": "r²SCAN+rVV10+SOC", "formation energy": "r²SCAN+rVV10+SOC"}, "in_general": "The crystal is relaxed with density functional theory in a plane-wave PAW code, using r²SCAN+rVV10, with spin. That is r²SCAN, a meta-GGA functional, with the nonlocal rVV10 term for dispersion forces. DFT starts from a learned potential's guess (PET-MAD or PET-OMat) where that lies near the starting structure, and from the starting structure too where the guess goes far. A few collinear magnetic orders are tried wherever a moment survives, and the relaxation keeps the starting symmetry unless such an order lowers it. All this is at 0 K, for perfectly ordered crystals, without zero-point energy, spin–orbit coupling or a Hubbard U."}, "structure": {"cell": {"a": 8.291, "b": 5.27, "c": 10.634, "beta": 111.68}, "sites": [["Pb", "2a", 0.1779, 0, 0.1844], ["Pb", "2a", 0.2944, 0.4615, 0.5065], ["V", "2a", 0.351, 0.4783, 0.9404], ["Se", "2a", 0.1259, 0.9705, 0.8041], ["Se", "2a", 0.492, 0.4584, 0.2745], ["Cl", "2a", 0.1142, 0.9452, 0.4432], ["O", "2a", 0.0885, 0.4203, 0.2568], ["O", "2a", 0.1324, 0.2427, 0.8935], ["O", "2a", 0.1837, 0.7456, 0.936], ["O", "2a", 0.3264, 0.3887, 0.127], ["O", "2a", 0.3341, 0.521, 0.7847], ["O", "2a", 0.4202, 0.7182, 0.3332], ["O", "2a", 0.4424, 0.2342, 0.3726], ["O", "2a", 0.471, 0.1587, 0.9665]], "relaxed_in": "r²SCAN+rVV10", "starting_structure": "a measured one from the Crystallography Open Database", "before_relaxation": {"space_group": "P2_1", "cell": {"a": 8.333, "b": 5.317, "c": 10.71, "beta": 111.7}, "sites": [["Pb", "2a", 0.1767, 0, 0.1829], ["Pb", "2a", 0.2927, 0.458, 0.5025], ["V", "2a", 0.3467, 0.4774, 0.9432], ["Se", "2a", 0.125, 0.9668, 0.808], ["Se", "2a", 0.4919, 0.4532, 0.2748], ["Cl", "2a", 0.1195, 0.9442, 0.4466], ["O", "2a", 0.0885, 0.4186, 0.2591], ["O", "2a", 0.1312, 0.2324, 0.8981], ["O", "2a", 0.174, 0.7419, 0.9349], ["O", "2a", 0.3269, 0.3834, 0.1282], ["O", "2a", 0.3293, 0.5123, 0.7878], ["O", "2a", 0.424, 0.7131, 0.3324], ["O", "2a", 0.4433, 0.233, 0.3738], ["O", "2a", 0.4784, 0.1561, 0.9692]]}}, "values": {"volume_Å3_per_atom": 15.42, "density_g_per_cm3": 6.05, "formation_energy_eV_per_atom": -1.515, "cohesive_energy_eV_per_atom": 4.42, "band_gap_eV": 1.5, "least_direct_gap_eV": 1.59, "formation_energy_with_spin_orbit_eV_per_atom": -1.465, "band_gap_with_spin_orbit_eV": 1.5, "magnetic_order": "none"}, "measured": ["Measured at an unlisted temperature: a = 8.333 Å, b = 5.317 Å, c = 10.710 Å and β = 111.70° (Cao et al., Inorganic Chemistry, 2014; COD 4340646). The relaxed volume is 2.1% smaller. In the measured cell, the relaxed fractional coordinates put every atom within 0.08 Å of its measured place."], "notes_on_the_results": {"notes": ["Relaxed Pb₂VO₂(SeO₃)₂Cl: space group P2_1, 28 atoms in the primitive cell, 15.42 Å³ per atom, 6.05 g/cm³", "Neighbours: Pb1 has 6 O at 2.53 to 2.98 Å and 1 Cl at 3.00 Å [1 more O at 3.08 Å]. Pb2 has 6 O at 2.50 to 2.87 Å and 2 Cl at 2.90 and 3.06 Å [1 more Cl at 3.62 Å]. V has 6 O at 1.62 to 2.12 Å [VO₆ octahedron, uneven bonds, angles 74 to 104°]. Se1 and Se2 have 3 O at 1.67 to 1.76 Å [SeO₃ trigonal pyramid]. Cl has 3 Pb (1 at 2.90, 1 at 3.00 and 1 at 3.06 Å). O1 has 1 Se at 1.67 Å and 2 Pb at 2.54 and 2.58 Å. O2 and O3 have 1 Se at 1.71 to 1.76 Å, 1 V at 1.97 to 2.10 Å (Se–O–V 118 to 119°) and 1 Pb at 2.75 to 2.98 Å. O4 has 1 Se at 1.70 Å, 1 V at 2.12 Å (Se–O–V 119°) and 1 Pb at 2.58 Å. O5 has 1 V at 1.62 Å and 1 Pb at 2.87 Å (V–O–Pb 166°). O6 and O7 have 1 Se at 1.70 to 1.72 Å and 3 Pb at 2.50 to 2.78 Å. O8 has 2 V at 1.73 and 1.92 Å (148° apart). The shortest V–V distance is 3.51 Å.", "DFT ends in this structure both from the starting structure and from a learned potential's guess.", "Formation energy: −1.515 eV per atom, from fcc Pb (space group Fm-3m), bcc V (space group Im-3m), trigonal Se (space group P3_121), Cl₂ molecules and O₂ molecules.", "Magnetism: no moments survive from a start with parallel spins.", "Band gap (r²SCAN+rVV10): 1.50 eV, indirect, from a point near k = (0, 0.37, 0.5) to Γ. The least direct gap is 1.59 eV, at the zone-boundary point k = (0, 0, 0.5). Here k is in the reciprocal axes of the conventional cell.", "Band gap in r²SCAN+rVV10, with spin–orbit coupling: 1.50 eV, against 1.50 eV without it. With it the least direct gap is 1.60 eV.", "In r²SCAN+rVV10 the coupling raises the formation energy by 0.050 eV per atom, to −1.465."]}, "run_times": {"this_calculation": ["The learned potential PET-OMat, first guess at the structure, which DFT may not use (28 atoms): 10 s on 4 vCPUs (Intel Xeon).", "r²SCAN+rVV10 single point, 3 runs (28 atoms): from 11 s (24 k-points, spin-polarised) to 22 s (96 k-points) on 16 vCPUs (AMD EPYC), summing to 45 s.", "r²SCAN+rVV10 single point (28 atoms, 18 k-points): 20 s on 4 vCPUs (Intel Xeon).", "r²SCAN+rVV10 relaxation, 2 runs (28 atoms): 12 s (12 k-points, 7 steps) and 34 s (24 k-points, 12 steps) on 16 vCPUs (AMD EPYC).", "r²SCAN+rVV10 single point with band energies, 2 runs (28 atoms, 24 k-points): 14 s (bands at 20 k-points) and 20 s (bands at 58 k-points) on 16 vCPUs (AMD EPYC).", "r²SCAN+rVV10+SOC single point with band energies (28 atoms, 18 k-points, bands at 14 k-points): 27 s on 16 vCPUs (AMD EPYC).", "Together these used 43 vCPU-minutes."]}}